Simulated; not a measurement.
{"formula": "UAsP", "space_group": "P4/nmm", "property": "Bader charges", "method": {"name": "r²SCAN, with Bader's analysis of the density", "program": "our DFT code", "known_error": "In our tests on over 100 crystals, our DFT code's and VASP's mean charges of an element differed by 0.01 e in the median, and by about 0.3 e at most, in perchlorates, where our DFT code's match a calculation with all the electrons."}, "notes": ["A Bader charge is not an oxidation state: in a salt it's usually smaller, and in an alloy it also counts how the atoms share the space.", "Our own script averages the atoms' charges, and gives any maximum of the density on a bond between two like atoms of a non-metal or metalloid to those atoms.", "Electrons between the atoms, as in an electride, count as an atom's unless the density has a maximum there.", "The values leave out spin–orbit coupling.", "The remaining notes are on the crystal's structure and ground state.", "A partly filled 5f shell has several states in r²SCAN, and a calculation can end in one that is up to 0.1 eV per atom above the lowest, with another gap and another ranking of the magnetic orders. In our tests, r²SCAN's volumes for metals with moments on uranium ran from 4% too small to 7% too large.", "DFT can miss strong correlation in the 5f bands of uranium, so the real states at the Fermi level may be quite different.", "r²SCAN can give a metal moments that are too large, or that the real one lacks, and can choose the wrong order."], "caution": "The crystal's structure or ground state is in some doubt; see the notes after the results.", "values": {"mean_charges_e": {"U": 1.73, "As": -0.49, "P": -1.24}, "mean_basin_volumes_Å3": {"U": 19.2, "As": 20.3, "P": 22.4}}, "structure": {"origin_choice": 2, "cell": {"a": 3.899, "c": 8.147}, "sites": [["U", "2c", 0.25, 0.25, 0.293], ["As", "2a", 0.75, 0.25, 0], ["P", "2c", 0.25, 0.25, 0.6381]], "relaxed_in": "r²SCAN", "starting_structure": "a calculated one from the Materials Project"}, "ground_state": {"method": "r²SCAN", "program": "our DFT code", "energy_above_hull_meV_per_atom": 0, "magnetic_order": "antiferromagnetic"}, "notes_on_the_results": {"notes": ["The remaining notes are on the crystal's structure and ground state.", "The ground state's moments on uranium are the spins alone, without the orbital moments that spin–orbit coupling brings. The real moments on uranium, and their order, may be quite different, and in many such metals they vanish.", "In its magnetic order, a distortion strains the crystal by up to 1.2% and shifts atoms by up to 0.06 Å, which is averaged out in the structure that is given.", "Spin–orbit coupling takes the ground state's density of states at the Fermi level from 0.38 to 0.47 per eV per atom."]}, "run_times": {"this_property": ["Our DFT code, r²SCAN single point with Bader charges (12 atoms, 336 k-points, spin-polarised): 88 s on 16 vCPUs (AMD EPYC)."]}}